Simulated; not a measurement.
{"formula": "Tb2Ti2O5S2", "space_group": "I4/mmm", "property": "point defect", "of": {"defect": "interstitial H"}, "method": {"name": "r²SCAN supercell at one k-point, searched from several starting structures in PBEsol, corrected for its size, and set against HSE06's band edges", "program": "VASP 6.6.1, with our DFT code for the band edges and the permittivity, and pydefect 0.10.1 for the correction", "known_error": "Hydrogen's levels were 0.07 eV from measured ones on average in eight semiconductors; formation energies were 0.5 eV off for Schottky and Frenkel pairs, nearly all in halides, and a like calculation of neutral oxygen vacancies was 0.8 eV off."}, "notes": ["Charges from +1 to −1 were calculated, in a supercell of 99 atoms whose images lie 11.3 Å apart. There, at one mean-value k-point, away from Γ, VASP relaxed twelve defect structures with PBEsol, and then, with r²SCAN, the best at each charge that the defect held. A relaxation stops, often at its first step in the second functional, once it is predicted to gain under 4 meV more in the first or 8 meV in the second, and that gain is counted. One that runs out of steps may have up to 50 meV left. The size correction (after Kumagai and Oba) uses a static permittivity of 24 to 42 by axis.", "Aligned by the mean electrostatic potential, HSE06's valence-band top lies 0.34 eV below r²SCAN's, and its conduction-band bottom 0.47 eV above r²SCAN's, whose gap is 1.08 eV with the supercell's settings. The 4f electrons of Tb are held in the core, so any band edge, level or trapping that they would bring is left out. Unless it is said below, a deep level stays put while those edges move, so its depth changes by that edge's shift.", "The competing phases have Tb only as trivalent, so a real phase with another valence could raise the defect's least cost.", "H₂ is taken as no richer than at 1000 K and 1 bar, and all else is at 0 K. Steam and hydrogen's other gaseous compounds are counted only as solids at 0 K, so in a crystal that hydrogen reduces easily the true formation energy is higher.", "The remaining notes are on the crystal's structure and ground state.", "Tb is calculated as trivalent, with its 4f electrons held in the core, so their moment and levels are left out. Its PAW file is pslibrary's, regenerated with an added f projector that was set by agreement with VASP.", "Tb's filled 4f level can really lie above the anions' bands, and narrow the gap greatly."], "caution": "Some of these results are doubtful; see the notes after them.", "structure": {"cell": {"a": 3.778, "c": 22.951}, "sites": [["Tb", "4e", 0, 0, 0.3339], ["Ti", "4e", 0, 0, 0.0783], ["O", "2a", 0, 0, 0], ["O", "8g", 0, 0.5, 0.099], ["S", "4e", 0, 0, 0.2046]], "relaxed_in": "r²SCAN", "starting_structure": "a measured one from the Crystallography Open Database"}, "values": {"host_band_gap_eV": 1.89, "stable_charges": [1, -1], "transition_levels": [{"charges": "+1/-1", "above_valence_band_eV": 1.75, "below_conduction_band_eV": 0.14}], "formation_energy_with_fermi_level_at_valence_band_top_eV": {"+1": 0.11, "-1": 3.61}, "formation_energy_with_fermi_level_in_mid_gap_eV": 1.05, "growth_for_these_energies": {"favours_the_defect": "most", "chemical_potentials_from_elements_at_0_K_eV": {"H": -0.71}, "in_equilibrium_with": ["H₂ gas at 1000 K and 1 bar"]}}, "ground_state": {"method": "r²SCAN", "program": "our DFT code", "energy_above_hull_meV_per_atom": 0, "magnetic_order_without_4f_moments": "none"}, "notes_on_the_results": {"notes": ["The level (+1/−1) takes more than one electron at once (negative U), and there the charge 0 lies 0.13 eV higher by a hydrogen-like estimate.", "At a charge of +1, it has 2 S at 1.56 to 1.63 Å. At a charge of −1, it has 2 Ti at 1.92 Å and 1 O at 2.17 Å, and one O atom has moved 1.0 Å away from it.", "The level (+1/−1) lies inside r²SCAN's own conduction band, and would leave the gap if it moved with that edge to HSE06's. Only its likeliest places were calculated, so a lower one may have been missed. Only the nearest neighbours are listed, so longer bonds may be left out.", "The remaining notes are on the crystal's structure and ground state.", "At its size, the gap in r²SCAN is typically 20 to 40% too narrow, by our tests, and can be under half the real one."]}, "run_times": {"this_property": ["Our DFT code, r²SCAN single point (11 atoms, 72 k-points): 11 s on 4 vCPUs (AMD EPYC).", "Our DFT code, HSE06 single point with band energies (11 atoms, 147 k-points, bands at 1 k-point): 84 s on 16 vCPUs (AMD EPYC).", "Our DFT code, r²SCAN single point with band energies (11 atoms, 144 k-points, bands at 4 k-points): 11 s on 4 vCPUs (AMD EPYC).", "Our DFT code, r²SCAN DFPT Γ-point phonons, permittivity and Born charges with their ground state (11 atoms, 128 k-points, 512-point k-mesh for the field's response in a reduced basis, 1,536-point k-mesh for the sum of the electric susceptibility): 8.1 min on 16 vCPUs (AMD EPYC).", "pydefect, finite-size charge corrections, 15 runs: 2 to 3 s each on 4 vCPUs (AMD EPYC), summing to 36 s.", "Its runs, timed or not, include those on the perfect crystal, and any on an element, but not those behind its hull of competing phases."]}}